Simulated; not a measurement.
{"formula": "BaAg2S2", "space_group": "P-3m1", "property": "Bader charges", "method": {"name": "r²SCAN, with Bader's analysis of the density", "program": "our DFT code", "known_error": "In our tests on over 100 crystals, our DFT code's and VASP's mean charges of an element differed by 0.01 e in the median, and by about 0.3 e at most, in perchlorates, where our DFT code's match a calculation with all the electrons."}, "notes": ["A Bader charge is not an oxidation state: in a salt it's usually smaller, and in an alloy it also counts how the atoms share the space.", "Our own script averages the atoms' charges, and gives any maximum of the density on a bond between two like atoms of a non-metal or metalloid to those atoms.", "The remaining notes are on the crystal's structure and ground state.", "A real form can lie above another if it is made at high pressure or temperature. DFT can also misrank two forms, as r²SCAN puts rutile above anatase, and hcp Co above bcc.", "r²SCAN puts Cu's and Ag's filled d levels too high, so such a compound's gap is typically 0.6 to 1.1 eV too narrow, and can close."], "caution": "The crystal's structure or ground state is in some doubt; see the notes after the results.", "values": {"mean_charges_e": {"Ag": 0.36, "Ba": 1.43, "S": -1.07}, "mean_basin_volumes_Å3": {"Ag": 21.4, "Ba": 25.6, "S": 26.1}}, "structure": {"cell": {"a": 4.385, "c": 7.239}, "sites": [["Ag", "2d", "1/3", "2/3", 0.3761], ["Ba", "1a", 0, 0, 0], ["S", "2d", "1/3", "2/3", 0.7441]], "relaxed_in": "r²SCAN", "starting_structure": "a measured one from the Crystallography Open Database"}, "ground_state": {"method": "r²SCAN", "program": "our DFT code", "energy_above_hull_meV_per_atom": 26, "magnetic_order": "none"}, "notes_on_the_results": {"notes": ["The remaining notes are on the crystal's structure and ground state.", "The crystal lies 26 meV per atom above another structure of this formula, one from our own calculations in space group R-3."]}, "run_times": {"this_property": ["Our DFT code, r²SCAN single point with Bader charges (5 atoms, 375 k-points): 7 s on 4 vCPUs (Intel Xeon)."]}}